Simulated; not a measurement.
{"formula": "Cu2GeS3", "space_group": "Cc", "property": "point defect", "of": {"defect": "Sb on Ge's site"}, "method": {"name": "DD-RSH-CAM supercell at one k-point, with the atoms held where r²SCAN left them after a search in PBEsol, and corrected for its size", "program": "VASP 6.6.1, with our DFT code for the band gap and the permittivities, and pydefect 0.10.1 for the correction", "known_error": "Seventeen donors' levels were 0.19 eV from measured ones on average, but the six deeper than 0.1 eV were 0.4 off and the worst 1.7."}, "notes": ["Those differ slightly, which adds to the error of any difference between the runs, and can by itself fail a check.", "Only the nearest neighbours are listed, so longer bonds may be left out.", "The remaining notes are on the crystal's structure and ground state.", "r²SCAN puts Cu's and Ag's filled d levels too high, so such a compound's gap is typically 0.6 to 1.1 eV too narrow, and can close."], "caution": "Some of these results are doubtful; see the notes after them.", "values": {"host_band_gap_eV": 1.5, "stable_charges": [0, -1], "further_charges_may_be_stable": true, "transition_levels": [{"charges": "0/-1", "above_valence_band_eV": 0.79, "below_conduction_band_eV": 0.7}]}, "structure": {"cell": {"a": 6.423, "b": 11.211, "c": 6.443, "beta": 109.05}, "sites": [["Cu", "4a", 0, 0.0848, 0], ["Cu", "4a", 0.0043, 0.2521, 0.4993], ["Ge", "4a", 0.02, 0.4126, 0.0186], ["S", "4a", 0.3796, 0.0824, 0.1328], ["S", "4a", 0.3807, 0.2471, 0.6259], ["S", "4a", 0.384, 0.4155, 0.1243]], "relaxed_in": "r²SCAN", "starting_structure": "a calculated one from the Materials Project"}, "ground_state": {"method": "r²SCAN", "program": "our DFT code", "energy_above_hull_meV_per_atom": 9, "magnetic_order": "none"}, "notes_on_the_results": {"notes": ["Charges from +1 to −1 were calculated, in a supercell of 48 atoms whose images lie 9.8 Å apart. There, at one mean-value k-point, away from Γ, VASP relaxed ten defect structures with PBEsol, and then, with r²SCAN, the best at each charge that the defect held. A relaxation stops, often at its first step in the second functional, once it is predicted to gain under 4 meV more in the first or 8 meV in the second, and that gain is counted. One that runs out of steps may have up to 50 meV left. The size correction (after Kumagai and Oba) uses a static permittivity of 10.9 to 13.5 by axis, from our DFT code's perturbation theory with r²SCAN. That functional gives this crystal a direct gap of only 0.43 eV, so the permittivity is a rough one, from a coarse k-mesh that avoids the points of high symmetry.", "VASP then ran DD-RSH-CAM on three of the defect's structures and on the perfect cell, with the atoms held. Those are the states that were stable in r²SCAN or might become so, and the hybrid hasn't tested any other charge. The valence-band top is the perfect cell's highest level, moved by r²SCAN's step from its k-point to the true top, and the gap of 1.5 eV is DD-RSH-CAM's by our DFT code. DD-RSH-CAM's share of exact exchange falls from 100% at short range to 9% at long range, which is the inverse of the crystal's electronic permittivity, and is half way between at 0.4 Å. In our tests DD-RSH-CAM gives Cu₂O its measured gap, but makes those of CuCl, CuBr and CuI 0.5 to 0.8 eV too wide.", "A charge of +1 isn't counted, since its last carriers may belong to the host, and stay near the defect only in so small a cell. But it may be a real state of the defect.", "As the Fermi level rises through the gap, the defect's charge seems to go from +1 to 0, then −1. (+1/0) isn't settled, and came out 0.24 eV above the valence-band top and 1.25 eV below the conduction-band bottom. (0/−1) lies 0.79 eV above the valence-band top and 0.70 eV below the conduction-band bottom.", "Counting from the valence-band top, the study from r²SCAN's energies, in HSE06's gap of 1.2 eV, has (0/−1) at 0.81 eV. That puts (0/−1) 0.39 eV below HSE06's conduction-band bottom. Not all of that study's levels are settled.", "At a charge of +1, it has 4 S at 2.42 to 2.71 Å, where Ge had 4 S at 2.21 to 2.35 Å. At a charge of 0, with one unpaired electron and 65% of the atoms' spin on three S and one Sb, it has 4 S at 2.43 to 2.83 Å, where Ge had 4 S at 2.21 to 2.35 Å. At a charge of −1, it has 4 S at 2.48 to 2.92 Å, where Ge had 4 S at 2.21 to 2.35 Å.", "At a charge of +1, DD-RSH-CAM leaves a force of 0.9 eV/Å, net of any in the perfect cell, on an atom, so that state might gain up to some tenths of an eV by relaxing."]}, "run_times": {"this_property": ["Our DFT code, r²SCAN DFPT permittivity and Born charges with their ground state (12 atoms, 192 k-points, further k-points of its own for the field's response): 94 s on 16 vCPUs (AMD EPYC).", "Our DFT code, RPA@r²SCAN dielectric matrix at one q-point with its ground state (12 atoms, 3 k-points, 915 empty bands, 150 eV screening cutoff): 23 s on 16 vCPUs (AMD EPYC).", "Our DFT code, DD-RSH-CAM single point (12 atoms, 80 k-points): 1.7 min on 16 vCPUs (AMD EPYC).", "Our DFT code, DD-RSH-CAM's screened stand-in single point with band energies (12 atoms, 80 k-points, bands at 3 k-points): 3.8 min on 16 vCPUs (AMD EPYC).", "Our DFT code, r²SCAN single point (12 atoms, 36 k-points): 11 s on 4 vCPUs (AMD EPYC).", "Our DFT code, HSE06 single point with band energies (12 atoms, 80 k-points, bands at 3 k-points): 2.4 min on 16 vCPUs (AMD EPYC).", "Our DFT code, r²SCAN single point with band energies (12 atoms, 100 k-points, bands at 4 k-points): 19 s on 4 vCPUs (AMD EPYC).", "Our DFT code, r²SCAN DFPT permittivity and Born charges with their ground state (12 atoms, 36 k-points): 2.9 min on 16 vCPUs (AMD EPYC).", "Our DFT code, r²SCAN DFPT Γ-point phonons with their ground state (12 atoms, 36 k-points): 16 min on 16 vCPUs (AMD EPYC).", "pydefect, finite-size charge corrections, 11 runs: 2 to 3 s each on 4 vCPUs (AMD EPYC), summing to 29 s.", "Its runs, timed or not, include those on the perfect crystal, and the semilocal search for the defect's structures."]}}